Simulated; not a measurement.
{"formula": "LuAg3Cl6", "space_group": "R-3", "property": "relaxed structure and formation energy", "method": {"name": "r²SCAN+rVV10", "program": "dft"}, "notes": ["A learned potential took the relaxation's first steps, and DFT finished it. No distortion of lower symmetry was looked for, except any that an order of spins or orbitals brings, so the crystal may be unstable against one.", "The hull is built from a list of measured and predicted phases of these elements, in the same method. Most of those were relaxed by a learned potential and then loosely by DFT, which in a few left the potential's cell as it was.", "In our tests the cohesive energies of 22 transition metals missed by 0.4 eV per atom on average, and a compound carries its elements' errors in proportion.", "A label such as Ag1 counts that element's sites, in the structure's order.", "Our list of phases has no other structure of this formula, so none was compared.", "r²SCAN+rVV10 puts Cu's and Ag's filled d levels too high, so such a compound's gap is typically 1 to 2 eV too narrow, and can close."], "values": {"formation_energy_eV_per_atom": -1.434, "energy_above_hull_meV_per_atom": 18, "cohesive_energy_eV_per_atom": 3.63, "band_gap_eV": 3.3, "gap_is_direct": false, "least_direct_gap_eV": 3.46, "density_g_per_cm3": 4.91, "volume_Å3_per_atom": 24.04, "magnetic_order": "none", "dimensions_of_bonding": 3, "is_polar": false, "nearest_neighbours_Å": {"Lu–Cl": 2.58, "Ag–Cl": 2.62}, "neighbours": {"Ag1": "6 Cl at 2.72 Å [AgCl₆ octahedron]", "Ag2": "6 Cl (3 at 2.62 and 3 at 2.96 Å) [AgCl₆ octahedron, uneven bonds, angles 76 to 108°]", "Lu": "6 Cl at 2.58 Å [LuCl₆ octahedron]", "Cl": "1 Lu at 2.58 Å and 3 Ag (1 at 2.62, 1 at 2.72 and 1 at 2.96 Å)"}, "shortest_distances_of_other_pairs_Å": {"Ag–Lu": 3.58, "Ag–Ag": 3.97}, "lowest_mixture_of_other_formulas": [{"formula": "AgCl", "space_group": "Fm-3m", "share_of_atoms": 0.6, "formation_energy_eV_per_atom": -0.673, "structure_is_from": "the Materials Project"}, {"formula": "LuCl3", "space_group": "R-3", "share_of_atoms": 0.4, "formation_energy_eV_per_atom": -2.621, "structure_is_by_analogy": true}], "energy_above_that_mixture_meV_per_atom": 18}, "structure": {"cell": {"a": 6.798, "c": 18.02}, "sites": [["Ag", "3a", 0, 0, 0], ["Ag", "6c", 0, 0, 0.3014], ["Lu", "3b", 0, 0, 0.5], ["Cl", "18f", 0.019, 0.3181, 0.5831]], "relaxed_in": "r²SCAN+rVV10", "before_relaxation": {"source": "a calculated one from the Alexandria database", "space_group": "R-3", "cell": {"a": 6.955, "c": 18.16}, "sites": [["Ag", "3a", 0, 0, 0], ["Ag", "6c", 0, 0, 0.2939], ["Lu", "3b", 0, 0, 0.5], ["Cl", "18f", 0.0181, 0.3117, 0.5837]]}}, "notes_on_the_results": {"notes": ["Through its 6 Cl, Ag1 shares edges with 6 Ag, and corners with 6 Lu. Through its 6 Cl, Ag2 shares a face with 1 Lu, edges with 6 Ag, and corners with 3 Lu. Through its 6 Cl, Lu shares faces with 2 Ag, and corners with 12 Ag.", "The formation energy is relative to fcc Ag, hcp Lu (ferromagnetic in r²SCAN+rVV10, unlike the real metal; the moments lower that metal by about 25 meV per Lu atom) and Cl₂ molecules.", "The relaxed crystal is itself among the listed phases, one built by analogy.", "No moments survive from a start with parallel spins.", "The band gap is indirect, from the zone-boundary point k = (0, 0, 1.5) to Γ. The least direct gap lies at Γ. Here k is in the reciprocal axes of the conventional cell."], "on_the_method": {"known_error": "On compounds with a large volume per atom in our tests, it missed measured formation enthalpies by 0.06 eV per atom and volumes by 1.7% on average. Its competing phases and elements may have used any of our builds. Put on one zero, their energies agreed within 0.13 meV per atom in nine of ten, but about one magnetic run in fifty ended in another state."}}, "run_times": {"relaxation_and_ground_state": ["The learned potential PET-MAD, first guess at the structure, which DFT may not use (10 atoms): 11 s on 4 vCPUs (Intel Xeon).", "r²SCAN+rVV10 single point, 2 runs (10 atoms): 12 s (50 k-points, spin-polarised) and 17 s (196 k-points) on 4 vCPUs (Intel Xeon).", "r²SCAN+rVV10 relaxation (10 atoms, 50 k-points, 6 steps): 8 s on 16 vCPUs (Intel Xeon).", "r²SCAN+rVV10 single point with band energies, 2 runs (10 atoms, 50 k-points): 4 s (bands at 6 k-points) and 7 s (bands at 40 k-points) on 4 vCPUs (AMD EPYC).", "Together these used 5.5 vCPU-minutes."]}}